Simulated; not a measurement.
{"formula": "Y6MgIn", "space_group": "P4/mmm", "property": "orbital make-up of the electronic states", "method": {"name": "r²SCAN, with Löwdin's projections of the states", "program": "our DFT code", "known_error": "In our tests on 61 crystals, our DFT code and VASP agreed within 0.05 eV on a centre and 1 point on a share nine times in ten, but another choice of orbitals often changes a share by 10 to 60% of itself, and typically moves a centre by 0.1 eV, or by 0.3 for an early metal's d and 0.7 for a metal's p."}, "notes": ["Our DFT code projects the states on free atoms' orbitals, made orthogonal by Löwdin's method, and our own script averages over energy, so counts and shares are approximate.", "A shell's centre is the mean energy of the middle 80% of its filled states, over all its element's atoms, and its marks are the means around their 10% and 90% points. Its count includes its share of the bonds, so a formally empty shell has one too.", "Energies are from the Fermi level, and states are counted down to −17 eV. A shell may have gaps between its marks, so its centre is a mean and needn't be a level. Weight in a distant band can pull a mark far out, and the centre too.", "Densities of states are of both spins, and are converged to about 5%, except beside narrow peaks and in dips. Those at the Fermi level are averaged over about 0.1 eV, so beside a steep edge they take in its tail.", "The rest of the states lies in shells that aren't named, such as most elements' outer s, or in no orbital, as between the atoms. Most metals' empty p shells aren't projected on, so their neighbours' counts and shares take in part of that weight.", "The d shell of Y is wide enough to take in part of the neighbours' states, so its weight in the filled states and at the Fermi level can be too high.", "These states are calculated without spin–orbit coupling, which would split In 5p."], "caution": "The crystal's structure or ground state is in some doubt; see the notes after the results.", "structure": {"cell": {"a": 4.908, "c": 9.928}, "sites": [["Y", "1a", 0, 0, 0], ["Y", "1b", 0, 0, 0.5], ["Y", "4i", 0, 0.5, 0.2548], ["Mg", "1c", 0.5, 0.5, 0], ["In", "1d", 0.5, 0.5, 0.5]], "relaxed_in": "r²SCAN", "starting_structure": "a calculated one from the Alexandria database"}, "values": {"filled_shells": {"Y 4d": {"electrons_per_atom": 2.1, "centre_eV": -1.01, "lower_mark_eV": -2.7, "upper_mark_eV": -0.2}, "In 5s": {"electrons_per_atom": 1.2, "centre_eV": -5.57, "lower_mark_eV": -6.2, "upper_mark_eV": -3.8}, "In 5p": {"electrons_per_atom": 2.7, "centre_eV": -1.58, "lower_mark_eV": -3.0, "upper_mark_eV": -0.5}}, "states_at_the_fermi_level_per_eV_per_atom": 0.92, "mean_states_per_eV_per_atom_in_ranges_from_the_fermi_level": {"−1.5 to 0 eV": 1.04, "−0.3 to 0 eV": 1.05, "0 to 0.3 eV": 0.89, "0 to 1.5 eV": 1.1}, "shares_at_the_fermi_level_percent": {"Y 4d": 84, "In 5p": 3, "the rest": 12}, "states_at_the_fermi_level_per_eV_per_atom_of_its_element": {"Y 4d": 1.04, "In 5s": 0.013, "In 5p": 0.22}}, "ground_state": {"method": "r²SCAN", "program": "our DFT code", "energy_above_hull_meV_per_atom": 61, "magnetic_order": "ferromagnetic", "kind_of_order_is_decided_in_this_method": false}, "notes_on_the_results": {"notes": ["Within 1.5 eV of the Fermi level the density of states, per eV and atom and averaged over about 0.1 eV, is highest (1.55) at +0.90 eV. Within 1.5 eV of the Fermi level it is lowest (0.69) at −1.25 eV.", "The remaining notes are on the crystal's structure and ground state.", "The magnetic order is undecided, since the lowest states are too close to rank with confidence. DFT often gives a metal weak moments that the real one lacks, so this one's may not be real."]}, "run_times": {"this_property": ["Our DFT code, r²SCAN single point with density of states (8 atoms, 196 k-points, 1,372-point k-mesh for the density of states, spin-polarised): 36 s on 16 vCPUs (AMD EPYC)."]}}